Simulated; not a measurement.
{"formula": "CsRbReO4", "space_group": "I-4", "property": "magnetic ground state among collinear orders", "method": {"name": "r²SCAN+rVV10", "program": "dft", "known_error": "On insulators without a U in our tests, it told rightly whether a magnet has a net moment or is an antiferromagnet in 124 of 135, missed measured ordered moments by 0.4 μB on average, and gave an order to 9 of 22 that really have none. Its competing phases and elements may have used any of our builds. Put on one zero, their energies agreed within 0.13 meV per atom in nine of ten, but about one magnetic run in fifty ended in another state."}, "notes": ["The moments are spins alone, and a site's is that within a sphere whose radius is about 0.4 of its atom's shortest bond.", "The values with spin–orbit coupling rest on a further run, with no atom moved and the spins started along c. All the others leave it out."], "caution": "Some of these results are doubtful; see the notes after them.", "values": {"magnetic_order": "antiferromagnetic", "kind_of_order_is_decided_in_this_method": true, "net_moment_μB_per_formula_unit": 0.0, "site_moments_μB": {"Re": [0.27, -0.27], "O": [0.06, -0.06]}, "with_spin_orbit": {"sizes_of_spin_moments_μB": {"Re": 0.27}}, "without_it_on_the_same_k_points": {"sizes_of_spin_moments_μB": {"Re": 0.27}}, "list_of_orders": [{"order": "the ground state's order (spins opposed in half of the Re–Re pairs at 6.41 Å and all at 6.82 Å)", "energy_meV_per_magnetic_atom": -1.0}, {"order": "spins opposed in half of the Re–Re pairs at 6.41 Å and half at 6.82 Å", "energy_meV_per_magnetic_atom": -0.4}, {"order": "parallel spins", "energy_meV_per_magnetic_atom": 0}, {"order": "spins opposed in all of the Re–Re pairs at 6.41 Å and none at 6.82 Å", "energy_meV_per_magnetic_atom": 0.6}]}, "structure": {"cell": {"a": 6.819, "c": 8.446}, "sites": [["Cs", "2a", 0, 0, 0], ["Rb", "2b", 0, 0, 0.5], ["Re", "2c", 0, 0.5, 0.25], ["O", "8g", 0.1517, 0.3228, 0.3438]], "relaxed_in": "r²SCAN+rVV10", "starting_structure": "a calculated one from the Alexandria database"}, "ground_state": {"method": "r²SCAN+rVV10", "program": "dft", "energy_above_hull_meV_per_atom": 133}, "notes_on_the_results": {"notes": ["By their coarse meshes of k-points, the list's energies can be several meV off.", "Spins are opposed in half of the Re–Re pairs at 6.41 Å and in all at 6.82 Å. The spins form alternating (110) layers, 4.8 Å apart. With its spins parallel, the net moment is 1.00 μB per formula unit, which counts the spin outside the spheres too.", "This is the lowest state found from five collinear starts. The list's distances and energies, per Re, are from rougher runs with fewer k-points, on the structure relaxed from parallel spins. With the full k-points, and relaxed only where that promised a gain, this state lies 1.1 meV per Re below parallel spins. Relaxing this order promised next to no gain, so its structure is the one to which the parallel start relaxed. The list leaves out the state without moments, which lies at +313.", "Where a spin is spread over several atoms, as here, the gap in r²SCAN+rVV10 was typically about half of HSE06's in our tests."]}}